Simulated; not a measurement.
{"formula": "MgHg3Se4", "space_group": "I-42m", "property": "relaxed structure and formation energy", "method": {"name": "r²SCAN+rVV10", "program": "dft", "known_error": "On compounds with a large volume per atom in our tests, it missed measured formation enthalpies by 0.06 eV per atom and volumes by 1.7% on average. Its competing phases and elements may have used any of our builds. Put on one zero, their energies agreed within 0.13 meV per atom in nine of ten, but about one magnetic run in fifty ended in another state."}, "notes": ["A learned potential took the relaxation's first steps, and DFT finished it. No distortion of lower symmetry was looked for, except any that an order of spins or orbitals brings, so the crystal may be unstable against one.", "The values with spin–orbit coupling rest on a further run, with no atom moved. All the others leave it out.", "The hull is built from a list of measured and predicted phases of these elements, in the same method. Most of those were relaxed by a learned potential and then loosely by DFT, which in a few left the potential's cell as it was.", "A label such as Hg1 counts that element's sites, in the structure's order.", "The formation energy is relative to hcp Mg, solid Hg and trigonal Se.", "Our list of phases has no other structure of this formula, so none was compared."], "caution": "Some of these results are doubtful; see the notes after them.", "structure": {"cell": {"a": 6.089, "c": 12.171}, "sites": [["Mg", "2a", 0, 0, 0], ["Hg", "2b", 0, 0, 0.5], ["Hg", "4d", 0, 0.5, 0.25], ["Se", "8i", 0.2431, 0.2431, 0.1218]], "relaxed_in": "r²SCAN+rVV10", "before_relaxation": {"source": "a calculated one from the Alexandria database", "space_group": "I-42m", "cell": {"a": 6.19, "c": 12.397}, "sites": [["Mg", "2a", 0, 0, 0], ["Hg", "2b", 0, 0, 0.5], ["Hg", "4d", 0, 0.5, 0.25], ["Se", "8i", 0.2426, 0.2426, 0.1216]]}}, "values": {"formation_energy_eV_per_atom": -0.522, "energy_above_hull_meV_per_atom": 36, "cohesive_energy_eV_per_atom": 2.38, "band_gap_eV": 0.3, "gap_is_direct": true, "least_direct_gap_eV": 0.3, "density_g_per_cm3": 6.93, "volume_Å3_per_atom": 28.2, "magnetic_order": "none", "formation_energy_with_spin_orbit_eV_per_atom": -0.531, "band_gap_with_spin_orbit_eV": 0.21, "least_direct_gap_with_spin_orbit_eV": 0.21, "dimensions_of_bonding": 3, "is_polar": false, "nearest_neighbours_Å": {"Mg–Se": 2.57, "Hg–Se": 2.66}, "neighbours": {"Mg": "4 Se at 2.57 Å [MgSe₄ tetrahedron]", "Hg1": "4 Se at 2.66 Å [HgSe₄ tetrahedron]", "Hg2": "4 Se at 2.66 Å [HgSe₄ tetrahedron]", "Se": "1 Mg at 2.57 Å and 3 Hg at 2.66 Å"}, "lowest_mixture_of_other_formulas": [{"formula": "HgSe", "space_group": "P3_221", "share_of_atoms": 0.75, "formation_energy_eV_per_atom": -0.254, "structure_is_from": "the Materials Project"}, {"formula": "MgSe", "space_group": "Fm-3m", "share_of_atoms": 0.25, "formation_energy_eV_per_atom": -1.473, "structure_is_from": "the Materials Project"}], "energy_above_that_mixture_meV_per_atom": 36}, "notes_on_the_results": {"notes": ["With a gap as narrow as this crystal's, r²SCAN+rVV10 can put the wrong valley lowest, as it does in Ge.", "Through its 4 Se, Mg shares corners with 12 Hg. Through its 4 Se, each Hg shares corners with 4 Mg and 8 Hg (Hg–Se–Hg 108°).", "The HgSe in the mixture lies 24 meV per atom below its usual form, which is in space group F-43m (COD 9000047).", "The relaxed crystal is itself among the listed phases, one from Alexandria.", "No moments survive from a start with parallel spins.", "The band gap is direct, at Γ.", "Spin–orbit coupling changes the gap by at most a third, and on average narrows the direct gaps by under a third of the least one, so the bands are taken not to be inverted by it.", "In r²SCAN+rVV10, a gap as narrow as this crystal's is often half the real one, or less."]}, "run_times": {"relaxation_and_ground_state": ["The learned potential PET-MAD, first guess at the structure, which DFT may not use (8 atoms): 13 s on 4 vCPUs (Intel Xeon).", "r²SCAN+rVV10 single point, 6 runs (8 atoms): from 7 s (75 k-points, light settings) to 14 s (6×6×6 k-mesh) on 4 vCPUs (AMD EPYC), summing to 65 s.", "r²SCAN+rVV10 relaxation (8 atoms, 75 k-points, 5 steps): 16 s on 4 vCPUs (AMD EPYC).", "r²SCAN+rVV10 single point with band energies, 3 runs (8 atoms, 5×5×5 k-mesh): from 9 s (bands at 3 k-points) to 23 s (bands at 70 k-points) on 4 vCPUs (AMD EPYC), summing to 42 s.", "r²SCAN+rVV10+SOC single point with band energies, 2 runs (8 atoms, 75 k-points): 10 s (bands at 7 k-points) and 16 s (with a search for the band edges over many further k-points) on 16 vCPUs (AMD EPYC).", "Together these used 16 vCPU-minutes."]}}